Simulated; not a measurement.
{"formula": "MgIr2Sn", "space_group": "P4/mmm", "property": "Mössbauer parameters", "of": {"nucleus": "193Ir"}, "method": {"name": "r²SCAN", "program": "dft", "known_error": "These runs use's own PAW data, which differ from the ground state's."}, "notes": ["Spin–orbit coupling is left out, which can move the gradients at and beside Ir and Sn. In our tests it moved some heavy elements' by next to nothing, and Bi's in Bi₂Se₃ by over half."], "caution": "The crystal's structure or ground state is in some doubt; see the notes after the results.", "structure": {"cell": {"a": 4.28, "c": 3.445}, "sites": [["Mg", "1a", 0, 0, 0], ["Ir", "2e", 0, 0.5, 0.5], ["Sn", "1c", 0.5, 0.5, 0]], "relaxed_in": "r²SCAN", "starting_structure": "a calculated one from the Open Quantum Materials Database"}, "values": {"sites": {"Ir": {"isomer_shift_mm_per_s": -0.9, "quadrupole_splitting_mm_per_s": 2.85, "Vzz_1e21_V_per_m2": 17.6, "asymmetry": 0.54, "Vzz_axis": "along c"}}}, "ground_state": {"method": "r²SCAN", "program": "dft", "energy_above_hull_meV_per_atom": 25, "magnetic_order": "none"}, "notes_on_the_results": {"notes": ["The parameters are for atoms at rest. Velocities are for the γ ray of 73 keV. The splitting has the sign of eQVzz, for the ground level's tabulated quadrupole moment Q of +751 mb (Stone, IAEA, INDC(NDS)-0833, 2021).", "By Löwdin's projections in the DFT code, Ir's d orbitals hold 8.40 electrons, and dxy + dx²−y² − (dxz + dyz)/2 − dz² is −0.06, with z along the axis of Vzz. These counts move charge from anions to cations, so they compare only between sites with like neighbours, and to about 0.03 electron. A positive imbalance makes Vzz more positive, but uneven p orbitals, which aren't counted, often outweigh it.", "The isomer shift is against Ir metal, from the density at the nucleus by a straight line that is fitted to the measured shifts of 7 sites. So few sites make the known error itself unsure, and five of them are complex ions, which we calculated in salts of our own choice.", "The remaining notes are on the crystal's structure and ground state.", "Another structure of this formula, one from the Materials Project in space group Fm-3m, lies 6 meV per atom below the crystal."]}, "run_times": {"this_property": ["r²SCAN single point with electric field gradients (4 atoms, 15,548 k-points): 50 s on 4 vCPUs (Intel Xeon).", "r²SCAN single point with electric field gradients on a coarser k-mesh as a check (4 atoms, 6,300 k-points): 45 s on 4 vCPUs (Intel Xeon).", "r²SCAN single point (4 atoms, 3,146 k-points): 15 s on 4 vCPUs (AMD EPYC).", "Together these used 7.3 vCPU-minutes."]}}